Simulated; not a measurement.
{"fragment": "C6H6", "formula": "C6H6", "abbreviations": {"C6H6": "benzene, C6H6"}, "face": "Mo(110)", "about": "Part of a network of reactions for the thermal atomic layer deposition of Mo on itself. The slab was cut from the crystal at rev-vdW-DF2's lattice (a = 3.149 Å), and is 6.7 Å thick, with its lowest 50% of atoms held. In rev-vdW-DF2's tests of this slab with Cl, CO and an adatom, a finer k-mesh than the energies' moved an energy of adsorption by up to 0.03 eV (1.5%), a wider cell (where the site was the same) by 0.02 eV (0.8%), and more held layers by 0.02 eV (0.9%), where the percentages are of those energies' mean size. ", "method": "Plane-wave PAW DFT. rev-vdW-DF2 made the structures and vibrations, from starts that learned potentials proposed, and r²SCAN+rVV10, optB88-vdW and RPBE are single points on those structures. optB88-vdW is close kin to rev-vdW-DF2, so their agreement shows little, and RPBE has no dispersion, so it binds large fragments too weakly. A star marks what is adsorbed. Each fragment is alone in its cell on a clean face, where a film that grows is crowded and rough. Energies are electronic, with no zero-point energy unless they say so. The slab is Mo64, with its lowest 32 atoms held, in a cell of 1.12 nm² by 22.5 Å, with a dipole correction. Its k-mesh is 2×2 shifted for structures and 3×3 for energies, which are extrapolated from a Gaussian smearing of 0.2 eV. Each energy had a search for lower electronic states. rev-vdW-DF2's also tested for a magnet, and the other methods have spin only where it found one. Free molecules and solids were relaxed in rev-vdW-DF2 too, in cells and meshes of their own, and each method has one cutoff for them and the slab. Atoms count as bonded within 1.22 times the sum of their covalent radii plus 0.1 Å, and hollows of different stacking aren't told apart. Wavenumbers are with the slab held still, so by the reduced mass the stretch of a bond to one of its atoms is too low, by up to about half where that atom is much the lighter.", "search": "The learned potential PET-MAD relaxed 112 starts, which were made by docking it at random sites. It then tried 96 changes to the lowest. Another learned potential relaxed 144 more starts. DFT relaxed 5 of the proposed structures.", "known_errors": ["Against 9 binding energies of H, O and small molecules on Ru, Rh and Ir, derived from measurements, the mean absolute error was 0.33 eV (29% of the mean size) in rev-vdW-DF2, 0.49 (43%) in r²SCAN+rVV10, 0.33 (29%) in optB88-vdW and 0.29 (25%) in RPBE. In rev-vdW-DF2, all of them were too strong. RPBE's error is mostly that of NH₃ and two alkanes, which it binds too weakly or not at all. In rev-vdW-DF2, 7 differences between them of over 0.2 eV (0.61 on average) were 25% off, and 100% had the right sign. So rev-vdW-DF2 missed our pass mark (0.2 eV and 25%, with differences under 50% off and 85% right in sign). Trends between faces are barely tested. No measured case had a halogen, a precursor or a large ligand, or was on Mo or a compound.", "A random 75 early fragments were searched again, about three times as hard and from another seed. In rev-vdW-DF2 that found a state over 0.1 eV lower (3% of a mean formation energy) in 6 of them, by at most 0.8 eV. The larger ones among them had had about 50 to 65 starts on PET-MAD, where later ones have 112."], "first_starts_that_became_something_else_on_PET-MAD": {"cyclo[CCHCHCHCHCH]* + H*": 8, "cyclo[CCCHCHCHCH]* + 2 H*": 4}, "adsorption_energy_eV": {"reaction": "C6H6(g) → C6H6*", "rev-vdW-DF2": -2.52, "r²SCAN+rVV10": -2.8, "optB88-vdW": -2.33, "RPBE": -0.94, "range": "1.86 eV, 87% of their mean size (0.47 eV without RPBE)", "signs": "agree"}, "formation_energy_eV": {"reaction": "6 CH4(g) → C6H6* + 9 H2(g)", "rev-vdW-DF2": 3.85, "r²SCAN+rVV10": 4.47, "optB88-vdW": 3.95, "RPBE": 6.06, "range": "2.21 eV, 48% of their mean size (0.62 eV without RPBE)", "signs": "agree"}, "desorption": {"about": "Whole, by detailed balance with an ideal gas, assuming that every collision sticks with no barrier, on 15 sites a nm². It may react sooner. The adsorbate's atoms vibrate harmonically on a rigid slab, with imaginary modes and those under 50 cm⁻¹ raised to that, which understates the entropy of what is loosely bound.", "°C": [200, 300, 400], "rev-vdW-DF2_zero_point_change_on_adsorbing_eV": -0.1, "free_energy_of_adsorption_at_10_Pa_eV": {"rev-vdW-DF2": [-1.34, -1.09, -0.83], "r²SCAN+rVV10": [-1.62, -1.37, -1.12], "optB88-vdW": [-1.16, -0.9, -0.65], "RPBE": [0.23, 0.49, 0.74]}, "log10_rate_constant_per_s": {"rev-vdW-DF2": [-10.3, -5.6, -2.4], "r²SCAN+rVV10": [-13.3, -8.1, -4.5], "optB88-vdW": [-8.3, -4.0, -1.0], "RPBE": [6.4, 8.2, 9.4], "range": [19.7, 16.3, 13.9], "range_without_RPBE": [5.0, 4.1, 3.5]}}, "in_rev-vdW-DF2": {"bonded": "C to 2 Mo (×2); C to 1 Mo (×3); C to 3 Mo", "bonds_to_the_slab_Å": {"C1–Mo(s)": [2.54, 2.66], "C3–Mo(s)": [2.2], "C5–Mo(s)": [2.54, 2.66], "C7–Mo(s)": [2.23], "C9–Mo(s)": [2.46, 2.64, 2.64], "C11–Mo(s)": [2.22]}, "own_bonds_Å": {"C1–C3": 1.46, "C3–C5": 1.46, "C5–C7": 1.43, "C7–C9": 1.46, "C1–C11": 1.43, "C9–C11": 1.46}, "bader_charge_e": -0.9, "bader_charges_e": {"C1": -0.17, "C3": -0.19, "C5": -0.17, "C7": -0.18, "C9": -0.25, "C11": -0.18}, "work_function_eV": {"clean": 4.84, "with_it": 4.17}, "d_band_centre_of_the_bonded_atoms_when_clean_eV": -0.21, "largest_move_of_a_slab_atom_Å": 0.15, "wavenumbers_cm-1": "81 135 135 225 242 248 480 482 531 543 596 660 668 702 833 853 858 873 917 923 991 1048 1084 1102 1243 1301 1332 1343 1354 1396 2796 3012 3013 3066 3072 3073", "poses_and_their_eV_above_it_on_the_structures_mesh": [["C to 2 Mo (×2); C to 1 Mo (×3); C to 3 Mo", 0.0], ["C to 1 Mo (×3); C to 2 Mo (×2); C to 3 Mo", 0.0], ["C to 3 Mo; C to 1 Mo (×3); C to 2 Mo (×2)", 0.0], ["C to 2 Mo (×4); C to 1 Mo (×2)", 0.14], ["C to 1 Mo (×4); C to 2 Mo (×2)", 0.23]], "structure_Å": "C1 0.00 0.00 2.27; H2 -0.10 -1.04 2.60; C3 1.33 0.59 2.33; H4 2.13 0.03 2.82; C5 1.44 2.04 2.27; H6 2.39 2.47 2.61; C7 0.28 2.87 2.27; H8 0.32 3.87 2.71; C9 -1.01 2.24 2.01; H10 -1.90 2.87 2.27; C11 -1.18 0.82 2.27; H12 -2.10 0.44 2.71; Mo(s) -1.20 0.46 0.07; Mo(s) 1.53 0.45 0.14; Mo(s) 0.61 3.02 0.07; Mo(s) -2.19 3.08 0.02"}, "run_times": ["a search for a fragment's poses with the learned potential PET-MAD (76 atoms): 337 s on 16 vCPUs (AMD EPYC).", "relaxations with a learned potential, and not DFT (76 atoms): 28 s on one shared H100.", "rev-vdW-DF2 relaxation of a slab, 6 runs (64 to 76 atoms): 29 to 229 s each on 16 vCPUs (AMD EPYC).", "rev-vdW-DF2 single point on a slab, with a search for lower electronic states, 3 runs (64 to 76 atoms): 19 to 339 s each on 16 vCPUs (AMD EPYC).", "r²SCAN+rVV10 single point on a slab, with a search for lower electronic states, 2 runs (64 to 76 atoms): 123 to 206 s each on 16 vCPUs (AMD EPYC).", "optB88-vdW single point on a slab, with a search for lower electronic states, 2 runs (64 to 76 atoms): 37 to 63 s each on 16 vCPUs (AMD EPYC).", "RPBE single point on a slab, with a search for lower electronic states, 2 runs (64 to 76 atoms): 32 to 59 s each on 16 vCPUs (AMD EPYC).", "rev-vdW-DF2 force constants of an adsorbate by finite differences in the DFT code, 2 runs (76 atoms): 587 to 694 s each on 16 vCPUs (AMD EPYC)."]}